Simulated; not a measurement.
{"formula": "Hf(HPO3)2", "space_group": "P-3m1", "property": "effective masses", "method": {"name": "r²SCAN+rVV10 without spin–orbit coupling or phonons, as the bare bands' conductivity masses, averaged over each edge's carriers at 300 K", "program": "The DFT code and BoltzTraP2 26.3.1", "known_error": "In our tests against HSE06 with spin–orbit coupling, r²SCAN's mean masses were 8% off for the electrons of 12 semiconductors and 13% off for the holes of nine, which were mostly too light."}, "notes": ["A carrier's mass is the harmonic mean over directions.", "The distance to the next band is the least at one k-point, among the states within 0.1 eV of the edge.", "The remaining notes are on the crystal's structure and ground state.", "The gap in r²SCAN+rVV10 is typically 20 to 30% too narrow, by our tests."], "structure": {"cell": {"a": 5.433, "c": 5.253}, "sites": [["Hf", "1a", 0, 0, 0], ["H", "2d", "1/3", "2/3", 0.4258], ["P", "2d", "1/3", "2/3", 0.6913], ["O", "6i", 0.1787, 0.8213, 0.7759]], "relaxed_in": "r²SCAN+rVV10", "starting_structure": "a calculated one, made by putting other elements into a structure from the Materials Project or the Crystallography Open Database and relaxing it with the learned potential PET-OMat"}, "values": {"electron_mass_mₑ": 0.88, "electron_masses_by_direction_mₑ": {"in the ab plane": 0.67, "along c": 2.6}, "electron_density_of_states_mass_mₑ": 0.99, "effective_density_of_conduction_states_at_300_K_per_cm3": 2.5e+19, "conduction_bottom_at": "Γ", "distance_to_the_next_conduction_band_eV": 0.39, "hole_mass_mₑ": 2.0, "hole_masses_by_direction_mₑ": {"in the ab plane": 1.4, "along c": 9.9}, "hole_density_of_states_mass_mₑ": 2.5, "effective_density_of_valence_states_at_300_K_per_cm3": 9.9e+19, "valence_top_at": "Γ", "distance_to_the_next_valence_band_eV": 0.28}, "ground_state": {"method": "r²SCAN+rVV10", "program": "dft", "energy_above_hull_meV_per_atom": 0, "magnetic_order": "none"}, "run_times": {"this_property": ["r²SCAN+rVV10 single point with band energies, 2 runs (11 atoms, 5×5×5 k-mesh): 8 s (bands at 60 k-points) and 9 s (bands at 62 k-points) on 4 vCPUs (AMD EPYC).", "r²SCAN+rVV10 single point with band energies, 3 runs (11 atoms, 5×5×5 k-mesh): from 6 s to 8 s (both of those: bands at 320 k-points) on 16 vCPUs (AMD EPYC), summing to 22 s.", "BoltzTraP2, band interpolation and Boltzmann transport (11 atoms, 5 bands, 237 irreducible k-points): 7 s on 4 vCPUs (AMD EPYC).", "Together these used 7.5 vCPU-minutes."]}}